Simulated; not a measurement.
{"series": "Binding of L, with a charge of −2, to give Au(I) with 2 × L, at a net charge of −3", "what_changes": "the ligand L", "about": "These values are gathered from the members' own records, and the series may have further members that aren't given here. A pair of members is compared in the methods that have both. The methods disagree on it if two put it in opposite orders, each by more than any stated margin, and it's otherwise too close to tell if one is within that margin. Signs are counted likewise. A percentage is null where the mean size is within the margin. Agreement between methods doesn't show that they're right.", "quantities": [{"quantity": "log₁₀ K of binding, with 12 outer waters", "methods_and_checks": ["Single points in def2-TZVPD and SMD water, with any CCSD(T) in a local approximation (DLPNO) and near its basis limit, on B3LYP-D4's structures and vibrations of the lowest forms that a learned potential proposed, at 25 °C. Any CCSD(T) has ωB97M-V's outer waters. All methods share their arrangements, which scatter by about 6 kJ/mol a solute, so small differences between members may be chance. Against 553 binding constants that were measured, or follow from measured constants, ωB97M-V's values with 12 outer waters were 2.5 powers of ten off on average (50% of their mean size), with a mean error of +1.8. The other methods' average misses were: PBE0-D3(BJ) 3.3, r²SCAN-D4 2.9, CCSD(T) 2.5 (on 131). Between like-charged cases that differ only in the ion or the ligand, the 2741 changes were off by 67% of their measured mean size, and 92% of the 1754 of a power of ten or more had the right sign. Within one oxidation state, the 2708 changes were off by 67% of their measured mean size, and 92% of the 1736 of a power of ten or more had the right sign. The check of ωB97M-V, whose marks were 2 powers of ten, 50% and 85%, was missed."], "members": [{"member": "sulfate, as SO₄²⁻", "note": "[Au(SO₄)(H₂O)]⁻ + SO₄²⁻ ⇌ [Au(SO₄)₂]³⁻ + H₂O.", "ωB97M-V": -3.5, "PBE0-D3(BJ)": -2.9, "r²SCAN-D4": -4.0}, {"member": "sulfite, as SO₃²⁻", "note": "[Au(SO₃)(H₂O)]⁻ + SO₃²⁻ ⇌ [Au(SO₃)₂]³⁻ + H₂O.", "ωB97M-V": 7.3, "PBE0-D3(BJ)": 9.9, "r²SCAN-D4": 8.6}, {"member": "thiosulfate, as S₂O₃²⁻", "note": "[Au(S₂O₃)(H₂O)]⁻ + S₂O₃²⁻ ⇌ [Au(S₂O₃)₂]³⁻ + H₂O.", "ωB97M-V": 10.6, "PBE0-D3(BJ)": 11.4, "r²SCAN-D4": 9.9}], "agreement": {"margin": 0.5, "all methods": {"on_each_member's_sign": {"agree": 3, "disagree": 0}, "on_each_pair's_order": {"agree": 3, "disagree": 0}}, "PBE0-D3(BJ) against ωB97M-V": {"on_each_member's_sign": {"agree": 3, "disagree": 0}, "on_each_pair's_order": {"agree": 3, "disagree": 0}, "mean_difference": 1.33, "mean_absolute_difference_as_percent_of_the_mean_size": 18.7, "mean_absolute_difference_in_changes_between_members_as_percent_of_their_mean_size": 14.2}, "r²SCAN-D4 against ωB97M-V": {"on_each_member's_sign": {"agree": 3, "disagree": 0}, "on_each_pair's_order": {"agree": 3, "disagree": 0}, "mean_difference": 0.0333, "mean_absolute_difference_as_percent_of_the_mean_size": 11.7, "mean_absolute_difference_in_changes_between_members_as_percent_of_their_mean_size": 14.2}}}, {"quantity": "log₁₀ K of binding, with no outer waters", "methods_and_checks": ["Single points in def2-TZVPD and SMD water, with any CCSD(T) in a local approximation (DLPNO) and near its basis limit, on B3LYP-D4's structures and vibrations of the lowest forms that a learned potential proposed, at 25 °C. Each species' form was chosen by ωB97M-V, allowing for outer waters, and so needn't be its lowest without them, or in another method. Against 553 binding constants that were measured, or follow from measured constants, ωB97M-V's values with no outer waters were 9.3 powers of ten off on average (185% of their mean size), with a mean error of +9.3. The other methods' average misses were: PBE0-D3(BJ) 10.0, r²SCAN-D4 10.1, LC-ωPBE-D3(BJ) 10.4, CCSD(T) 9.1 (on 188). Between like-charged cases that differ only in the ion or the ligand, the 2741 changes were off by 121% of their measured mean size, and 93% of the 1754 of a power of ten or more had the right sign. Within one oxidation state, the 2708 changes were off by 120% of their measured mean size, and 93% of the 1736 of a power of ten or more had the right sign. The check of ωB97M-V, whose marks were 2 powers of ten, 50% and 85%, was missed."], "members": [{"member": "sulfate, as SO₄²⁻", "note": "[Au(SO₄)(H₂O)]⁻ + SO₄²⁻ ⇌ [Au(SO₄)₂]³⁻ + H₂O.", "ωB97M-V": 5.5, "PBE0-D3(BJ)": 6.0, "r²SCAN-D4": 6.9, "LC-ωPBE-D3(BJ)": 5.6}, {"member": "sulfite, as SO₃²⁻", "note": "[Au(SO₃)(H₂O)]⁻ + SO₃²⁻ ⇌ [Au(SO₃)₂]³⁻ + H₂O.", "ωB97M-V": 15.4, "PBE0-D3(BJ)": 17.8, "r²SCAN-D4": 17.8, "LC-ωPBE-D3(BJ)": 17.9}, {"member": "thiosulfate, as S₂O₃²⁻", "note": "[Au(S₂O₃)(H₂O)]⁻ + S₂O₃²⁻ ⇌ [Au(S₂O₃)₂]³⁻ + H₂O.", "ωB97M-V": 16.9, "PBE0-D3(BJ)": 19.0, "r²SCAN-D4": 19.1, "LC-ωPBE-D3(BJ)": 18.5}], "agreement": {"margin": 0.5, "all methods": {"on_each_member's_sign": {"agree": 3, "disagree": 0}, "on_each_pair's_order": {"agree": 3, "disagree": 0}}, "PBE0-D3(BJ) against ωB97M-V": {"on_each_member's_sign": {"agree": 3, "disagree": 0}, "on_each_pair's_order": {"agree": 3, "disagree": 0}, "mean_difference": 1.67, "mean_absolute_difference_as_percent_of_the_mean_size": 13.2, "mean_absolute_difference_in_changes_between_members_as_percent_of_their_mean_size": 16.7}, "r²SCAN-D4 against ωB97M-V": {"on_each_member's_sign": {"agree": 3, "disagree": 0}, "on_each_pair's_order": {"agree": 3, "disagree": 0}, "mean_difference": 2.0, "mean_absolute_difference_as_percent_of_the_mean_size": 15.9, "mean_absolute_difference_in_changes_between_members_as_percent_of_their_mean_size": 8.8}, "LC-ωPBE-D3(BJ) against ωB97M-V": {"on_each_member's_sign": {"agree": 3, "disagree": 0}, "on_each_pair's_order": {"agree": 3, "disagree": 0}, "mean_difference": 1.4, "mean_absolute_difference_as_percent_of_the_mean_size": 11.1, "mean_absolute_difference_in_changes_between_members_as_percent_of_their_mean_size": 21.1}}}, {"quantity": "the product's shortest bond from the centre to that ligand, in Å", "methods_and_checks": ["B3LYP-D4 in C-PCM water, with no outer waters. Each species' form was chosen by ωB97M-V, allowing for outer waters, and so needn't be its lowest without them, or in another method."], "members": [{"member": "sulfate, as SO₄²⁻", "note": "In [Au(SO₄)₂]³⁻.", "B3LYP-D4": 2.039}, {"member": "sulfite, as SO₃²⁻", "note": "In [Au(SO₃)₂]³⁻.", "B3LYP-D4": 2.343}, {"member": "thiosulfate, as S₂O₃²⁻", "note": "In [Au(S₂O₃)₂]³⁻.", "B3LYP-D4": 2.33}]}]}